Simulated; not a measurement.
{"material": "amorphous Ge₅₀Sb₁₀Sn₅Te₃₅", "nominal_atomic_percent": {"Ge": 50.0, "Sb": 10.0, "Sn": 5.0, "Te": 35.0}, "how_its_cells_were_made": "A learned potential (a NEP) cooled 6 melts of about 100 atoms (starting temperature 1200 K) at 0.7 K/ps, under 0.3 GPa, and another, PET-MAD, annealed them. VASP, in r²SCAN+rVV10 without spin, then relaxed each glass's atoms and volume at 0 K. The melts were cooled under a load, which was chosen to bring six trial glasses near their measured densities. So fast a quench leaves more disorder than a real glass has, and the composition may really crystallise or unmix.", "cell": "Number 6 of 6. One cell's values scatter about the glass's.", "atoms_in_the_cell": {"Ge": 50, "Sb": 10, "Sn": 5, "Te": 35}, "structure": {"method": "A learned potential's quench, last relaxed in r²SCAN+rVV10 by our DFT code.", "cubic_cell_side_angstrom": 14.315, "positions_angstrom": {"Ge": [[7.68, 9.1, 1.27], [7.9, 9.02, 7.85], [1.87, 9.84, 3.28], [7.9, 4.52, 7.96], [13.54, 1.39, 6.85], [6.9, 2.23, 8.14], [4.77, 13.83, 10.23], [12.05, 6.76, 9.23], [10.34, 0.72, 1.59], [3.38, 6.24, 13.15], [11.23, 8.83, 10.42], [9.37, 8.83, 12.1], [3.26, 11.37, 0.33], [4.78, 5.51, 9.63], [6.97, 6.76, 7.13], [0.18, 12.12, 2.91], [5.9, 8.81, 13.89], [3.51, 3.45, 9.86], [1.4, 2.46, 6.91], [0.26, 1.33, 2.84], [1.15, 5.27, 13.75], [3.67, 6.18, 2.37], [7.09, 7.9, 11.88], [1.84, 12.99, 7.74], [5.84, 4.77, 3.52], [12.91, 1.73, 4.58], [10.02, 4.16, 6.72], [4.54, 6.14, 7.23], [13.18, 11.81, 11.09], [6.61, 5.59, 11.27], [13.51, 9.36, 11.36], [1.72, 3.37, 2.84], [7.31, 1.4, 5.83], [9.86, 3.65, 4.3], [12.09, 12.73, 9.08], [11.41, 5.12, 2.92], [9.57, 8.09, 0.11], [10.61, 1.33, 4.01], [1.96, 4.11, 5.2], [10.79, 0.54, 9.55], [10.78, 11.4, 2.29], [13.73, 13.35, 7.31], [1.05, 13.0, 11.32], [13.62, 10.1, 6.66], [11.13, 8.01, 3.71], [4.61, 1.52, 8.82], [8.33, 0.84, 9.66], [3.76, 7.93, 0.54], [7.56, 3.0, 3.91], [3.16, 0.68, 7.02]], "Sb": [[11.55, 12.47, 13.08], [11.14, 0.92, 12.23], [1.28, 4.37, 8.75], [4.89, 0.12, 12.9], [3.62, 2.69, 12.37], [5.5, 4.57, 13.51], [1.89, 6.5, 6.55], [2.99, 11.79, 9.87], [8.89, 11.49, 12.36], [11.77, 2.74, 8.31]], "Sn": [[3.82, 9.21, 8.06], [11.07, 4.33, 13.15], [4.8, 14.3, 2.4], [13.09, 4.41, 10.45], [6.93, 9.24, 3.92]], "Te": [[13.25, 4.37, 4.89], [4.09, 2.85, 1.9], [7.06, 12.91, 9.34], [1.52, 9.4, 0.19], [13.47, 13.98, 1.13], [0.93, 2.73, 13.34], [2.18, 13.7, 13.74], [8.94, 4.9, 10.33], [3.0, 7.09, 10.74], [7.7, 1.64, 1.7], [4.71, 3.85, 5.82], [5.94, 10.47, 6.62], [8.38, 11.62, 0.92], [8.95, 5.59, 0.5], [9.66, 10.29, 4.55], [12.75, 12.54, 4.95], [2.03, 10.79, 6.13], [2.01, 13.92, 3.76], [10.48, 10.67, 8.57], [8.32, 1.27, 12.31], [5.19, 14.17, 5.35], [7.78, 6.57, 4.64], [12.01, 3.02, 1.22], [13.73, 8.41, 4.53], [13.27, 6.47, 13.02], [9.47, 14.2, 5.89], [3.54, 7.9, 4.39], [6.28, 9.42, 9.96], [0.86, 5.73, 2.01], [11.78, 9.03, 1.19], [14.26, 8.35, 8.93], [10.76, 6.68, 6.95], [4.48, 11.0, 2.6], [5.07, 11.07, 12.79], [0.96, 0.87, 9.99]]}}, "density": {"method": "The volume that VASP's r²SCAN+rVV10 gave after the learned potential's quench.", "known_error": "It was about 4% under the measured density in 32 chalcogenide glasses and films.", "g_per_cm3": 5.61}, "thermal_conductivity": {"method": "Calculated by the harmonic theory of Allen and Feldman, in r²SCAN+rVV10 without spin, by our plane-wave PAW DFT code. That relaxed the cell's atoms again at its volume, to 0.003 eV/Å, and found its force constants by perturbation theory, at 300 eV and Γ. They were interpolated to 4×4×4 wavevectors. The long-ranged forces of the Born charges are left out in this cell, where the filled and empty levels at that k-point, which may be a defect's, lie within 0.5 eV, and the levels there are smeared by 0.05 eV. A mode's diffusivity sums its couplings to the others by the heat flux, and we gave that sum's delta function a Gaussian's standard deviation of 0.36 meV, which is four spacings of the lower half of the modes. The modes have Bose–Einstein statistics, and the structure is frozen at every temperature. Anharmonicity, the long free paths of sound waves, any electrons' heat and a film's interfaces are left out.", "known_error": "It usually reads low, and it failed its check on changes. For about 35 chalcogenide glasses and films at room temperature, it gave a median of about 0.75 of the measured value, and 0.6 to 1.15 for eight in ten. Most bulk selenides read about 0.7, as did Ge₂Sb₂Te₅, the best-measured film, while one laboratory's films and two Te-rich glasses mostly read high. It followed the changes among bulk Ge–Ga–Se glasses, but among like tellurides it did worse than assuming none. Other temperatures are unchecked, and many such glasses soften or crystallise below 600 K.", "at_300_k_w_per_m_k": 0.165, "along_x_y_and_z_at_300_k_w_per_m_k": [0.168, 0.157, 0.171], "by_temperature_w_per_m_k": {"100 K": 0.152, "150 K": 0.159, "200 K": 0.163, "250 K": 0.164, "300 K": 0.165, "400 K": 0.166, "500 K": 0.166, "600 K": 0.167}}, "run_times": ["r²SCAN+rVV10 relaxation, perturbation theory and Allen–Feldman sums in our DFT code (100 atoms): 907 s on 16 vCPUs (AMD EPYC)."]}